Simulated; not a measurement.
{"formula": "La2CoCuZn", "space_group": "P2_1/m", "property": "plasma frequency and Fermi velocity", "method": {"name": "r²SCAN", "program": "The DFT code and BoltzTraP2 26.3.1", "known_error": "In our tests on 28 metals, its plasma frequencies missed the measured ones by 13% in the median and were mostly too high, most of all in the magnets Fe and FeSn, at 1.7 and 2.6 times the measured."}, "notes": ["BoltzTraP2 interpolated the bands from 1887 irreducible k-points. The sums over the Fermi surface are at 300 K, without spin–orbit coupling. The plasma frequency is Drude's, unscreened. All electrons are taken to have one mean free path λ, which isn't calculated. Correlations that make electrons heavier are left out.", "The remaining notes are on the crystal's structure and ground state.", "r²SCAN puts the magnetic metals Cr, Fe and Co too low in energy beside many of their compounds, so one that has been made can seem unstable, most of all where that element is among its competing phases."], "caution": "The crystal's structure or ground state is in some doubt; see the notes after the results.", "values": {"plasma_frequency_eV": 2.76, "rms_fermi_velocity_1e5_m_per_s": 3.05, "resistivity_times_mean_free_path_1e-16_ohm_m2": 21.1, "lowest_plasma_frequency_eV": 2.13, "highest_plasma_frequency_eV": 3.22, "resistivity_times_mean_free_path_along_best_axis_1e-16_ohm_m2": 16.2, "resistivity_times_mean_free_path_along_worst_axis_1e-16_ohm_m2": 33.9}, "structure": {"cell": {"a": 7.38, "b": 4.09, "c": 7.649, "beta": 110.37}, "sites": [["La", "2e", 0.0393, 0.25, 0.2208], ["La", "2e", 0.645, 0.25, 0.3741], ["Co", "2e", 0.1057, 0.25, 0.6206], ["Cu", "2e", 0.6582, 0.25, 0.8533], ["Zn", "2e", 0.3411, 0.25, 0.9457]], "relaxed_in": "r²SCAN", "starting_structure": "a calculated one from the Alexandria database"}, "ground_state": {"method": "r²SCAN", "program": "dft", "energy_above_hull_meV_per_atom": 92, "magnetic_order": "none"}, "notes_on_the_results": {"notes": ["The plasma frequency is 3.22 eV along b, 2.82 at 15° from a and 2.13 at 15° from the normal to the ab plane, with a root mean square of 2.76. On their own k-mesh, these sums have 0.68 states per eV and atom at the Fermi level.", "The resistivity times λ is 16.2 × 10⁻¹⁶ Ω m² along b, 19.7 at 14° from a and 33.9 at 14° from the normal to the ab plane, with a harmonic mean of 21.1.", "The remaining notes are on the crystal's structure and ground state.", "Started from a learned potential's guess instead, DFT relaxes the crystal into another form, with space group P2_1/m and 22.70 Å³ per atom, which is 36 meV per atom lower, and which the energy above the hull doesn't count."]}, "run_times": {"this_property": ["r²SCAN single point with band energies, 8 runs (10 atoms, 200 k-points): from 18 s (bands at 104 k-points) to 47 s (bands at 943 k-points) on 16 vCPUs (AMD EPYC), summing to 3.8 min.", "BoltzTraP2, band interpolation and Boltzmann transport, 4 runs (10 atoms, 7 bands): from 4 s (104 irreducible k-points) to 23 s (1,887 irreducible k-points) on 4 vCPUs (AMD EPYC), summing to 37 s.", "Together these used 64 vCPU-minutes."]}}